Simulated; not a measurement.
{"what": "The passage of one Ne atom from the gas through graphene with no defect.", "series": ["Gases through graphene with no defect (the gas changes)", "Ne through openings in graphene (the opening changes)", "Ne through sheets with no defect (the sheet changes)"], "method": "Plane-wave PAW DFT in VASP 6.6.1, with Gaussian smearing of 0.05 eV, and a correction of the energy for the cell's dipole. Structures, and every value that names no other method, are from r²SCAN+rVV10 on a shifted 2×2 k-mesh, at its own lattice constant. Structures, paths and vibrations are on quicker settings (450 eV, coarser grids and softer datasets), and the values under energies are single points at 500 eV. At each minimum and top the next lower total moment was tried too. So was the next higher, if the free guest and the empty sheet have that much, if moments were opposed, or if the gap for turning a spin was under 1.2 eV. Where a low-lying state had two or more unpaired electrons on separate atoms, one start with those opposed was tried as well. The values of HSE06+D3(BJ), rev-vdW-DF2, RPBE+D3(0) are single points at those structures, from r²SCAN+rVV10's lowest spin state and any of another total within 0.4 eV, and not their own minima or saddles. D3 is added by the library dftd3, with no three-body term. Each value under energies includes the change that r²SCAN+rVV10 gave on a shifted 4×4 k-mesh. The periodic cell is neutral, with one guest, and the sheet free-standing, with no substrate or field. Spin is collinear, with no spin–orbit coupling. Energies are static, with no zero-point or thermal terms, except where they say so.", "search": "The learned potential PET-MAD-S 1.6 proposed the structures. It relaxed the gas from 36 random places and turns within the sheet, each at a fixed height and within 1.9 Å of the cell's middle, and from ten above it. From 4 of the lowest of those in which the gas and the sheet stayed whole, it pulled the gas out to both sides, which gave 4 whole ways through. r²SCAN+rVV10 followed the lowest from end to end, by our own optimiser: each image was relaxed across the path, with a spring to its proposed place, and the saddles of any highest humps were then converged with no spring. A saddle's order was tested only in the gas's own vibrations. Minima were relaxed in r²SCAN+rVV10 with every atom free and the cell fixed. No way was tried on which the gas comes out in pieces or changes atoms with the sheet, and reactions weren't searched for, so a lower route or minimum may exist.", "lab_check": "This kind missed four of its five marks against measurements, in r²SCAN+rVV10, one of them only for want of two rates. The barriers out of bilayer silica's cage for Ar, Kr and Xe are 1% under, 11% over and 22% over those that we infer from release temperatures on Ru (Zhong et al., Adv. Funct. Mater. 29, 1806583), so their rise from Ar to Xe is 57% too steep. Ten wells on graphene are 19% deeper in all than values scaled from graphite's, and neon's twice as deep. Three wells' heights are within 4%. Of twelve measured limits on rates through perfect sheets, ten are met, and for two we have no rate. We found no measured barrier for a known vacancy, boundary or hole, so those are unchecked.", "known_errors": "The search can miss a lower path or minimum. Eight random cases were searched again, harder and from another seed: seven gave the same within 2 meV, and one a top 16% higher. In cells 1.8 times as large, three cases on graphene and h-BN had tops and wells within 7%. The other functionals are at the main one's lattice constant, so part of their spread is strain. In graphene and h-BN, RPBE gains about 0.8 eV for each Å by which the sheet's bonds lengthen in all, which can be most of a low barrier, and rev-vdW-DF2 a third of that. On the chalcogenides that turns the relaxations' noise into up to 0.01 eV, or all of helium's well. ", "definitions": "Energies count from the free, relaxed gas and the empty sheet, unless they say otherwise. The path runs from above the sheet to below it. A height is that of the gas's centre of mass over the sheet's middle plane, as that lies about the opening. A well is a minimum in which the gas is whole, and none of its atoms lies within 1.2 times their covalent radii's sum of one of the sheet's. A minimum that fails that test counts as bonded, but for a noble gas's. The energy that is simply called the well's is that of the lowest before the path's first hump, or where the faces are alike, of any deeper one after its last, whose mirror image would come first. One within the opening is any between the first and last humps, and can lie outside the sheet. The contacts are the shortest, and the tightest for the atoms' covalent radii, and needn't be whole shells. An element's widening is the mean move, away from the gas and within the sheet's plane, of its atom that is nearest to the gas and any up to 0.3 Å further.", "empty_sheet": {"cell": "C72", "lattice_constant_A": 2.456, "faces_are_alike": true, "widest_straight_channel_radius_to_the_nuclei_A": 1.42, "buckling_A": 0.02, "cell_moment_muB": 0}, "free_gas": {"moment_muB": 0}, "energies": {"top_over_the_free_gas_eV": {"r²SCAN+rVV10": 15.58, "HSE06+D3(BJ)": 16.29, "rev-vdW-DF2": 15.1, "RPBE+D3(0)": 15.06}, "well_over_the_free_gas_eV": {"r²SCAN+rVV10": -0.059, "HSE06+D3(BJ)": -0.03, "rev-vdW-DF2": -0.038, "RPBE+D3(0)": -0.034}, "top_over_the_well_eV": {"r²SCAN+rVV10": 15.64, "HSE06+D3(BJ)": 16.32, "rev-vdW-DF2": 15.14, "RPBE+D3(0)": 15.09}}, "agreement": {"top_over_the_free_gas": "The 4 functionals span 1.23 eV (8% of r²SCAN+rVV10's value), and agree on the sign.", "well_over_the_free_gas": "The 4 functionals span 0.029 eV (49% of r²SCAN+rVV10's value), and agree on the sign."}, "the_gas's_vibrations_per_cm": {"about": "Harmonic, with the sheet held still, and negative where imaginary. Those under about 100 are within the noise.", "at_the_top": [325, 672], "along_the_path": -323}, "what_zero_point_energy_would_add_to_the_top_eV": 0.062, "rates": {"about": "Passages a second through one opening, from the gas at 1 bar, by harmonic transition-state theory with no tunnelling: the prefactor times exp(−top/kT). The prefactor has the ideal gas's free energy, and its vibrations and zero-point energy, free and at the top, with the sheet held still and soft or imaginary modes taken as at least 50 cm⁻¹. It counts one saddle, however many alike there are, and assumes that the opening is empty, so it's rough, by a factor of ten or more. A method whose rate would exceed that at which the gas arrives at the channel is left out.", "at_25_C": {"the_gas's_entropy_J_per_mol_K": 146, "log10_of_arrivals_per_s": 8.3, "log10_of_the_prefactor_per_s": 5.3, "log10_of_the_rate_per_s": {"r²SCAN+rVV10": -258.0, "HSE06+D3(BJ)": -270.0, "rev-vdW-DF2": -249.9, "RPBE+D3(0)": -249.3}, "spread_in_decades": 20.8}, "at_400_C": {"the_gas's_entropy_J_per_mol_K": 163, "log10_of_arrivals_per_s": 8.2, "log10_of_the_prefactor_per_s": 5.7, "log10_of_the_rate_per_s": {"r²SCAN+rVV10": -111.0, "HSE06+D3(BJ)": -116.3, "rev-vdW-DF2": -107.4, "RPBE+D3(0)": -107.1}, "spread_in_decades": 9.2}}, "well_before_the_top": {"height_A": 2.96, "closest_contacts_A": ["Ne to C 3.23", "Ne to C 3.24", "Ne to C 3.28", "Ne to C 3.30", "Ne to C 3.33", "Ne to C 3.34"], "bader_charge_e": -0.01, "largest_move_of_a_sheet_atom_A": 0.01, "cell_moment_muB": 0}, "top_of_the_path": {"height_A": 0.0, "closest_contacts_A": ["Ne to C 1.79", "Ne to C 1.79", "Ne to C 2.14", "Ne to C 2.14", "Ne to C 2.14", "Ne to C 2.14"], "bader_charge_e": -0.02, "widening_A": {"C": 0.41}, "largest_move_of_a_sheet_atom_A": 1.45, "sheet_bonds_opened": ["C–C from 1.42 to 3.57 Å"], "cell_moment_muB": 0, "largest_opposed_moments_in_the_atoms'_spheres_muB": {"r²SCAN+rVV10": [0.28, -0.28], "HSE06+D3(BJ)": [0.28, -0.28], "rev-vdW-DF2": [0.19, -0.19], "RPBE+D3(0)": [0.23, -0.23]}, "energy_of_deforming_the_sheet_alone_eV": 11.21}, "path": {"about": "In r²SCAN+rVV10 on the quicker settings and the coarser mesh, with the smearing's entropy. Here energies count from the first image, in which the gas is already near the sheet, at about -0.05 eV from the free gas. The images include the saddles that were climbed. The others are only roughly relaxed, on springs, and can lie a few per cent over those. Of two humps that mirror each other only one was climbed.", "images_height_A": [3.01, 2.61, 2.15, 1.62, 1.1, 0.98, 0.61, 0.0, -0.32, -0.8, -0.93, -1.36, -1.89, -2.42, -2.74, -3.01], "images_eV": [0.0, 0.06, 0.39, 1.62, 5.57, 11.49, 13.77, 15.5, 15.01, 12.78, 9.58, 3.15, 0.86, 0.13, 0.02, 0.0], "saddles": [{"height_A": 0.0, "eV": 15.5}]}, "structures": {"about": "Cartesian positions in Å, from r²SCAN+rVV10, of the guest and then of 24 of the sheet's atoms about its way.", "cell": [[14.737, 0.0, 0.0], [-7.368, 12.762, 0.0], [0.0, 0.0, 14.0]], "empty": ["C 0.00 1.42 0.00", "C 1.23 0.71 0.01", "C -1.23 3.55 0.00", "C 0.00 2.84 0.00", "C 2.46 -2.84 0.00", "C 1.23 -0.71 0.01", "C 2.46 -1.42 0.01", "C 2.46 1.42 0.01", "C 3.68 0.71 0.01", "C 1.23 3.55 0.00", "C 2.46 2.84 0.01", "C 3.68 -0.71 0.01", "C -3.68 0.71 0.00", "C -2.46 -2.84 0.00", "C -1.23 -3.55 0.00", "C -3.68 -0.71 0.00", "C -2.46 -1.42 0.00", "C -2.46 1.42 0.00", "C -1.23 0.71 0.00", "C -2.46 2.84 -0.01", "C 0.00 -2.84 0.01", "C 1.23 -3.55 0.00", "C -1.23 -0.71 0.00", "C 0.00 -1.42 0.01"], "well_before_the_top": ["Ne 1.37 2.10 2.96", "C 0.00 1.42 0.00", "C 1.23 0.71 0.00", "C -1.23 3.55 0.00", "C 0.00 2.84 0.00", "C 2.46 -2.84 0.00", "C 1.23 -0.71 0.00", "C 2.46 -1.42 0.00", "C 2.46 1.42 0.00", "C 3.68 0.71 0.00", "C 1.23 3.55 0.00", "C 2.46 2.84 0.00", "C 3.68 -0.71 0.00", "C -3.68 0.71 0.00", "C -2.46 -2.84 0.00", "C -1.23 -3.55 0.00", "C -3.68 -0.71 0.00", "C -2.46 -1.42 0.00", "C -2.46 1.42 0.00", "C -1.23 0.71 0.00", "C -2.46 2.84 0.00", "C 0.00 -2.84 0.00", "C 1.23 -3.55 0.00", "C -1.23 -0.71 0.00", "C 0.00 -1.42 0.00"], "top_of_the_path": ["Ne 0.61 1.06 0.00", "C -0.36 1.62 -1.39", "C 1.59 0.50 1.39", "C -1.30 3.61 -0.62", "C -0.10 2.91 -0.82", "C 2.49 -2.87 0.36", "C 1.32 -0.78 0.82", "C 2.53 -1.49 0.62", "C 2.57 1.37 0.82", "C 3.78 0.68 0.62", "C 1.18 3.45 -0.27", "C 2.40 2.75 0.27", "C 3.76 -0.75 0.60", "C -3.73 0.73 -0.36", "C -2.43 -2.80 -0.05", "C -1.21 -3.51 0.05", "C -3.67 -0.69 -0.28", "C -2.41 -1.37 -0.21", "C -2.55 1.45 -0.62", "C -1.34 0.76 -0.82", "C -2.54 2.88 -0.60", "C 0.02 -2.77 0.21", "C 1.24 -3.53 0.28", "C -1.17 -0.63 -0.27", "C 0.04 -1.33 0.27"]}, "run_times": ["r²SCAN+rVV10 relaxations of the perfect sheet's unit in VASP, at eight lattice constants (2 atoms): 292 s on 8 vCPUs (AMD EPYC).", "r²SCAN+rVV10 relaxation in VASP, with any trials of other spin states, 4 runs (72 to 73 atoms): 331 to 1,702 s each on 16 vCPUs (AMD EPYC, Intel Xeon).", "a search for resting places and paths, by the learned potential PET-MAD-S 1.6 (73 atoms): 1,626 s on 8 vCPUs (AMD EPYC).", "r²SCAN+rVV10 relaxation of one image across its path, in VASP, 18 runs (73 atoms): 352 to 1,827 s each on 16 vCPUs (AMD EPYC, Intel Xeon).", "r²SCAN+rVV10 search for a saddle in VASP, with the guest's vibrations and any trials of other spin states there (73 atoms): 4,218 s on 16 vCPUs (Intel Xeon).", "single points in VASP, with any trials of other spin states, by r²SCAN+rVV10, rev-vdW-DF2, RPBE+D3(0), 3 runs (72 to 73 atoms): 2,871 to 8,918 s each on 16 vCPUs (AMD EPYC, Intel Xeon).", "single points in VASP, with any trials of other spin states, by r²SCAN+rVV10, HSE06+D3(BJ), 3 runs (72 to 73 atoms): 1,737 to 8,067 s each on 32 vCPUs (AMD EPYC).", "single points in VASP, with any trials of other spin states, by r²SCAN+rVV10 (72 atoms): 4,713 s on 16 vCPUs (AMD EPYC).", "single points in VASP, with any trials of other spin states, by r²SCAN+rVV10, rev-vdW-DF2, RPBE+D3(0) (1 atoms): 257 s on 8 vCPUs (AMD EPYC).", "single points in VASP, with any trials of other spin states, by r²SCAN+rVV10, HSE06+D3(BJ) (1 atoms): 100 s on 8 vCPUs (AMD EPYC).", "single points in VASP, with any trials of other spin states, by r²SCAN+rVV10 (1 atoms): 58 s on 8 vCPUs (AMD EPYC)."]}